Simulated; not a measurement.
{"title": "Electromigration: the electrons' wind on Si as it jumps into a vacancy of NiSi", "method": "Plane-wave PAW DFT, at 570 eV with a Fermi–Dirac smearing of 0.1 eV and no spin–orbit coupling, in a cell of 128 sites at the cold lattice. r²SCAN relaxed this named jump's ends, from shaken starts, and its path, by a nudged elastic band of five images that also tried three routes to the side, and searched its start and top for lower electronic states. Other routes through the crystal weren't searched here. On a spline through that band, and with no further relaxation, 11 images gave self-consistent Hamiltonians on 4×4×4 k-points, which the program projected on s, p and d orbitals on 2×2×2. The highest energy is that of a parabola through the top three. The wind is from our own script, and not from that program. It sets each Hamiltonian into the infinite crystal, solves for the scattered waves at the Fermi level (broadened by 0.06 eV) to all orders, fills them as a current would with one relaxation time for all, and sums their work on the atom and its yielding neighbours. Between images it interpolates the Hamiltonians by a cubic, and takes more points of that wherever the force peaks. PBEsol, RPBE and LAK take the same path, scaled to each one's own volume of the crystal, and start from the same spin state. This is a jump in the bulk, whereas atoms in a thin line mostly move along its boundaries and faces. LAK's energies aren't given.", "our tests": "From cells of 64 sites to ones of 108 or 125, r²SCAN's K changed by 1 to 11% for the own atoms of Al, Cu and Mo, by 9 µΩ·cm (over half of a value near zero) for Rh's, and by 40% for Ni in NiAl. From about 100 sites to twice as many, it changed by 7% for that jump and by 4% for one of Al in CuAl2. Twice as many images changed it by 2% or less for Mn in Cu and Nb in Al3Nb, by 3 and 12 µΩ·cm (17% and nearly all, of values near zero) for Ir in IrAl and Rh in RhSi, and by 6 to 48% for Co in Cu, Rh, Ir, W and Co2Si, whose electronic state seems to switch on the way. A band of 11 images changed it by at most 5% in five crooked jumps, and twice the broadening raised Mo's by 11%. On unrelaxed jumps in PBEsol, a rough second route through the program's own linear response gave the force at the top within about 15% in Cu and Al and 35% in Mo. The single relaxation time is untested, and matters most where electrons and holes nearly cancel.", "lab check": "This method missed its lab check. Against 14 firmly measured effective charges times resistivities, nearly all in noble or simple metals, the main method had the wrong sign in 1 (sodium, whose cold cell distorted), and erred by a factor of 1.7 on average, with a wrong sign counted as tenfold. Against 14 less certain ones it had the wrong sign in 4, and the factor was 3.3. In transition metals its sign was wrong in 3 of 4. Most measurements include the direct force, and laboratories differ severalfold. We found none for Ru, Mo, Rh, Ir, W or a compound.", "host": {"formula": "NiSi", "structure": "MnP type", "space group": "Pnma (62)", "a, b and c in r²SCAN, Å": [5.112, 3.343, 5.573]}, "jump": {"sites": "from the Si site to another", "length, Å": 3.16, "in units of a, b and c": [-0.5, 0.0, 0.33], "its path, in r²SCAN": "With its copies this jump leads only along chains. By itself it then carries matter only that way, so K along the jump needn't be that of the drift."}, "result": {"about": "K is the current's work over the whole jump, divided by the jump's length, the charge e and the current density. It's negative where the atom is pushed along the electrons' flow, towards the anode, and K over the metal's resistivity is the wind's part of this jump's effective charge Z*. The field's direct force isn't in it. An element's measured Z* combines all the jumps that carry it through the crystal, and a solute's also has the flow of vacancies around it.", "the wind's coefficient K, in µΩ·cm, for a current along the jump": {"r²SCAN": -36, "PBEsol": -33, "RPBE": -41, "LAK": -40}, "K with the Fermi level 0.05 eV lower and higher, in r²SCAN": [-33, -39], "direction": "As calculated, with the current along the jump, the wind pushes it along the electrons' flow in each method, and their range is 21% of their mean. K's real sign may be the opposite, since this method often had the wrong sign against the few, uncertain measurements in transition metals.", "K for other currents, over the jump's length in their direction, in r²SCAN": {"along a": -32, "along c": -43}, "the size of its mean force at 10 MA/cm², in r²SCAN, eV/µm": 0.036, "the highest energy over the start, with no current, eV": {"r²SCAN": 1.53, "PBEsol": 1.57, "RPBE": 1.41}, "rates": {"about": "The common logarithm of (kT/h) exp(−E/kT), per second, for this jump once the vacancy is there, with the highest energy as E. The prefactor is assumed, so it may be a power of ten or two off. In our tests, larger cells changed such barriers by up to 7%, or by up to about 2.5 powers of ten at 105 °C.", "105 °C": {"r²SCAN": -7.5, "PBEsol": -8.0, "RPBE": -5.9}, "400 °C": {"r²SCAN": 1.7, "PBEsol": 1.4, "RPBE": 2.6}}}, "along the path, in r²SCAN": {"the atom's progress along the jump at each image, Å": [0.09, 0.33, 0.59, 0.91, 1.25, 1.61, 1.95, 2.28, 2.62, 2.9, 3.13], "energy at each image, eV": [0.0, 0.19, 0.67, 1.25, 1.52, 1.41, 1.15, 0.83, 0.46, 0.14, 0.0], "K in each stretch between images, µΩ·cm": [-16, -5, -29, -66, -63, -56, -56, -31, -4, -21], "its nearest atoms in r²SCAN, Å": {"at the start": ["2 Ni at 2.28", "1 Ni at 2.32", "3 Ni at 2.41", "2 Si at 2.63"], "at the top": ["2 Ni at 2.14", "2 Si at 2.41", "1 Ni at 2.57"]}, "the whole defect's resistivity, µΩ·cm per at.%": {"by our script, with Ziman's formula, along the jump": {"at the start": 13.0, "at the middle image": 13.1}, "at the start, as a mean over directions": {"by that formula": 13.1, "by the program's own solver, in r²SCAN": 13.4}}}, "series": ["The electrons' wind on the host atoms in conductors for wiring"], "structures, in r²SCAN": {"crystal": {"primitive vectors, Å": [[0.0, -3.3428, 0.0], [-5.1118, 0.0, 0.0], [0.0, 0.0, -5.5733]], "atoms, Å": ["Ni -5.0729 -2.5071 -1.7332", "Ni -2.5949 -0.8357 -4.5198", "Ni -0.039 -0.8357 -3.8401", "Ni -2.517 -2.5071 -1.0535", "Si -4.1978 -2.5071 -5.1098", "Si -3.47 -0.8357 -2.3232", "Si -0.914 -0.8357 -0.4635", "Si -1.6419 -2.5071 -3.2501"], "supercell, in primitive vectors": [[-2, 2, 0], [-2, -2, 0], [2, 0, 2]]}, "the jump's two sites, Å": [[-4.1978, -2.5071, -5.1098], [-6.7537, -2.5071, -3.2501]], "the atom and its nearest at the start, from its first site": ["Si -0.046 0 0.087", "Ni -0.945 1.728 1.267", "Ni -0.944 -1.729 1.266", "Ni 1.654 -0.001 -1.488", "Ni -0.873 0 -2.175", "Ni 1.617 1.673 0.594", "Ni 1.617 -1.675 0.595", "Si -1.837 -1.661 -0.877", "Si -1.837 1.661 -0.876", "Si 2.57 0 1.858", "Si 0.712 1.651 2.782", "Si 0.712 -1.652 2.783", "Si 0.008 3.342 -0.001", "Si 0.008 -3.343 -0.002", "Ni -0.885 0 3.375", "Si 0.722 1.668 -2.774", "Si 0.722 -1.669 -2.775", "Ni -3.426 0 -1.498", "Si 3.281 1.671 -0.927", "Si 3.282 -1.671 -0.926"], "the atom and its nearest at the top, from its first site": ["Si -1.238 -0.001 0.492", "Ni -0.963 1.966 1.296", "Ni -0.963 -1.968 1.296", "Si -1.825 -1.827 -0.959", "Si -1.824 1.827 -0.959", "Ni -0.898 0 -2.053", "Ni -0.912 -0.001 3.26", "Ni -3.493 1.693 0.584", "Ni -3.494 -1.695 0.584", "Ni -3.372 -0.001 -1.455", "Ni 1.599 -1.76 0.595", "Ni 1.599 1.759 0.594", "Si 0.707 -1.691 2.755", "Si 0.707 1.691 2.755", "Ni 1.659 0 -1.492", "Si 0.048 -3.414 -0.056", "Si 0.047 3.413 -0.056", "Si -5.059 0 0.032", "Si -2.623 -3.377 1.901", "Si -2.624 3.376 1.9", "Si 2.5 0 1.75"]}, "run_times": ["r²SCAN relaxation of the perfect crystal (8 atoms): 19 s on 8 vCPUs (AMD EPYC).", "r²SCAN relaxations and nudged elastic band in the DFT code (127 atoms): 3,220 s on 16 vCPUs (AMD EPYC).", "r²SCAN single points along a jump, with their models in local orbitals, in the DFT code (127 atoms): 8,725 s on 32 vCPUs (Intel Xeon).", "PBEsol stresses of the perfect crystal, for its volume, in the DFT code (8 atoms): 35 s on 8 vCPUs (AMD EPYC).", "PBEsol single points along a jump, with their models in local orbitals, in the DFT code (127 atoms): 3,036 s on 32 vCPUs (Intel Xeon).", "RPBE stresses of the perfect crystal, for its volume, in the DFT code (8 atoms): 35 s on 8 vCPUs (AMD EPYC).", "RPBE single points along a jump, with their models in local orbitals, in the DFT code (127 atoms): 3,052 s on 32 vCPUs (Intel Xeon).", "LAK stresses of the perfect crystal, for its volume, in the DFT code (8 atoms): 39 s on 8 vCPUs (AMD EPYC).", "LAK single points along a jump, with their models in local orbitals, in the DFT code (127 atoms): 7,517 s on 32 vCPUs (Intel Xeon).", "r²SCAN residual resistivity in the DFT code (127 atoms): 380 s on 16 vCPUs (AMD EPYC)."]}